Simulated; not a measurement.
{"formula": "Ir2Zn2B", "space_group": "Cmcm", "property": "surface energy and work function", "of": {"face": "(0 1 0)", "termination": "2 Zn, with Zn at 1.56 Å beneath it as cut"}, "method": {"name": "r²SCAN on a slab", "program": "dft", "known_error": "In our r²SCAN tests, work functions were 0.2 eV too low on average and up to 0.7 (37 faces of 16 crystals), and five elements' mean surface energies within 21% of measurement; compounds' are untested."}, "notes": ["The surface stress is rough: in our test on one face of a metal, it went from 0.8 to 1.9 N/m with the mesh and the thickness.", "The cut breaks 41.9 Zn–Zn (2.72 to 2.93 Å) and 14.0 Ir–Zn (2.57 Å) bonds per nm², for the two new faces together.", "The slab is bare and stoichiometric. A learned potential (PET-OMat) chose its cut and starting positions, from which r²SCAN relaxed it. A reconstruction may have been missed, and no other thickness was tried.", "The values leave out spin–orbit coupling."], "structure": {"cell": {"a": 2.818, "b": 26.475, "c": 10.176}, "sites": [["Ir", "4c", 0, 0.3283, 0.25], ["Ir", "4c", 0, 0.5197, 0.25], ["Ir", "8f", 0, 0.3312, 0.5315], ["Ir", "8f", 0, 0.4254, 0.1088], ["Zn", "4a", 0, 0, 0], ["Zn", "4c", 0, 0.18, 0.25], ["Zn", "8f", 0, 0.0887, 0.1193], ["Zn", "8f", 0, 0.239, 0.6105], ["B", "4c", 0, 0.9595, 0.25], ["B", "8f", 0, 0.1388, 0.6054]], "relaxed_in": "r²SCAN", "starting_structure": "a measured one from the Crystallography Open Database", "slab": {"atoms": 30, "thickness_A": 13.2, "surface_cell": {"a": 2.82, "b": 10.18, "gamma": 90.0}}}, "values": {"surface_energy_J_per_m2": 1.39, "work_function_eV": 3.74, "tensile_surface_stress_averaged_over_directions_N_per_m": 1.3, "outer_atoms_move_out_from_slab_middle_A": {"Zn": -0.16}}, "ground_state": {"method": "r²SCAN", "program": "dft", "energy_above_hull_meV_per_atom": 0, "magnetic_order": "none"}, "run_times": {"this_property": ["The learned potential PET-OMat, first guess at the structure, which DFT may not use (30 atoms): 13 s on 4 vCPUs (AMD EPYC).", "The learned potential PET-OMat, screening and relaxations of candidate slabs, 4 runs: from 37 s (at most 112 atoms, 1 face) to 3.8 min (at most 163 atoms, 3 faces) on 16 vCPUs, summing to 8.0 min.", "r²SCAN relaxation in a fixed cell (30 atoms, 52 k-points, cell with vacuum, 5 steps): 2.6 min on 4 vCPUs (Intel Xeon Platinum 8223CL).", "r²SCAN relaxation in a fixed cell, 2 runs (60 atoms, 39 k-points, cell with vacuum): 4.0 min (6 steps) and 4.1 min (5 steps) on 16 vCPUs (Intel Xeon).", "r²SCAN single point, 3 runs (30 atoms): from 3.7 min (120 k-points, cell with vacuum) to 11 min (720 k-points) on 4 vCPUs (Intel Xeon), summing to 24 min.", "r²SCAN single point, 3 runs: from 2.2 min (30 atoms, 700 k-points) to 5.7 min (60 atoms, 80 k-points, cell with vacuum) on 16 vCPUs (Intel Xeon), summing to 13 min.", "Together these used 9.5 vCPU-hours.", "These runs were for 3 cuts of its faces together."]}}